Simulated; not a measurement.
{"film": "amorphous Ga₂O₃", "defect": "one added Cl", "method": "Plane-wave PAW DFT in our DFT code, at the one k-point (¼, ¼, ¼) and at the film's own fixed lattice. r²SCAN found the structures, with the middle of a smooth cutoff at 330 eV in the searches and then at 540 eV. HSE06, DD-PBE0 and HISS are single points at those structures, at 510 eV. DD-PBE0 has 1/ε∞ = 0.307 of exact exchange, by the film's calculated ε∞, and HISS is a double range-separated hybrid. An even number of electrons was relaxed without spin, and then tested for a lower magnetic state in r²SCAN, but not in the hybrids. \"HSE06, relaxed\" is no single point, but has each structure converged again in HSE06. At each charge DFT relaxed starting structures about the site. Where a first round of those gave a form of the wanted sort, with an even number of electrons, a learned potential proposed more. The lowest form of that sort was taken, which needn't be the lowest in the cell. Where hops were searched, it then settled, step by step, into any lower minimum that it reaches with its charge kept, either over less than 0.2 eV or, if that minimum is no hop away, by a way no higher than its lowest hop. The film wasn't annealed about it. Only the ion Cl⁻ was searched, between the film's atoms or in the place of an O that it pushes out. The first starts lay within about 3.5 Å of the chosen O, and were followed wherever they relaxed to. A formation energy has the Fermi level at the same method's conduction edge, counts Cl from ½Cl₂ at rest, and has Kumagai and Oba's correction for a charge's images. A site that has no such form, as one that traps nothing, has no value. Two sites that lead to one form count once. Each quantity is over the sites that have it in all the methods shown, if there are at least four, and a method that lacks over a fifth of its sites isn't shown. Any groups are by the metals about the defect's anion, or for a level or a filling about the O that was taken out.", "film's_making": "The film is modelled by 8 cubic, periodic and stoichiometric cells of 180 atoms, with no surface and no hydrogen of their own. A learned potential cooled each from a melt, at 10 K/ps from 1,900 to 700 K, at no pressure. r²SCAN relaxed the cells to zero pressure, though a cube keeps a shear stress of about 1 GPa, and aged them: it put a vacancy (neutral, and +2) or a proton at each O, or a hydride beside each metal atom, relaxed, undid that and relaxed again, and kept any form that was over 0.04 eV lower with no O–O or metal–metal bond. A wider search can still find lower ones. A sputtered or ALD film isn't made so, and its structure may differ.", "known_errors": {"levels": "At 30 sites of ten such defects in three compositions, r²SCAN's search was repeated with up to twice the starts and other random shakes. Of their 55 forms, 51 kept their energy within 0.05 eV. The other four differed by 0.3 to 0.5 eV (20 to 35% of r²SCAN's mean gap), two each way, so a search can miss a lower form. In cells four times as large, relaxed again in r²SCAN at the lower cutoff and with no new search, 55 formation energies moved by 0.13 eV, and 39 levels by 0.12 (root mean squares; both about 9% of that gap). Those of charged added O, of two holes and of two trapped electrons moved by up to 0.5. At the same structures, 16 r²SCAN levels differed in VASP by 0.04 eV, and 47 formation energies by 0.08 (root mean squares; 3 and 6% of that gap)."}, "lab_check": {"levels": "No energy or level of this defect in an amorphous film was compared with a measurement, so those and their trends with composition are unchecked. In crystals, the enthalpies of making ZnCl₂, GaCl₃ and InCl₃ from their metals' oxides and Cl₂, with O₂ given off, were compared with measured ones, at 298 K and with r²SCAN's harmonic modes. HSE06's were 0.06 eV off for each Cl (a root mean square; 25% of these small enthalpies), within our bar of 0.2 eV, r²SCAN's 28%, DD-PBE0's 24% and HISS's 9%. HSE06's changes between metals were off by 12% of the measured changes, within our bar of 50%. None has dispersion, which would lower these open crystals, so errors may cancel there. HSE06's gap of amorphous InGaZnO₄ is 21% under measured ones, and DD-PBE0's and HISS's are 8 to 9% over."}, "density_g/cm³": 5.26, "sites": "8 in 8 cells, each an O that was chosen at random, apart from its cell's others", "of_which_had_their_hops_searched,_and_so_could_settle_lower": 8, "mean_gap_eV": {"r²SCAN": 2.41, "HSE06": 3.57, "DD-PBE0": 4.87, "HISS": 4.62, "HSE06, relaxed": 3.6}, "the formation energy at charge −1, in eV": {"sites": 8, "mean": {"r²SCAN": -1.31, "HSE06": -1.25, "DD-PBE0": -1.88, "HISS": -1.83, "HSE06, relaxed": -1.27}, "standard_deviation": {"r²SCAN": 0.35, "HSE06": 0.36, "DD-PBE0": 0.37, "HISS": 0.39, "HSE06, relaxed": 0.36}, "least": {"r²SCAN": -1.82, "HSE06": -1.77, "DD-PBE0": -2.43, "HISS": -2.42, "HSE06, relaxed": -1.8}, "most": {"r²SCAN": -0.84, "HSE06": -0.69, "DD-PBE0": -1.29, "HISS": -1.19, "HSE06, relaxed": -0.72}, "HSE06's_mean_by_the_metals": {"Ga": "-1.25 at 4 sites", "Ga2": "-1.25 at 4 sites"}}}